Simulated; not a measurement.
{"series": "Permittivity and gap: perovskite SrMO₃ with 1 Zn for M and 2 Ta for M in 8 formula units, in the lowest arrangement found, stress-free", "what_changes": "M", "about": "These values are gathered from the members' own records, and the series may have further members that aren't given here. A pair of members is compared in the methods that have both. The methods disagree on it if two put it in opposite orders, each by more than any stated margin, and it's otherwise too close to tell if one is within that margin. Signs are counted likewise. A percentage is null where the mean size is within the margin. Agreement between methods doesn't show that they're right.", "quantities": [{"quantity": "1000 over the mean static permittivity", "methods_and_checks": [{"for": ["Hf", "Zr"], "about": "DFT in VASP at 0 K, in small ordered cells, from structures that the learned potential PET-MAD proposed. Each functional has its own relaxations. A ferroelectric cell's permittivity is that of one frozen domain. So a dopant or strain that makes it more polar can lower it here, and yet raise it at room temperature, by bringing the Curie point nearer. No such permittivity has a check against measurements. Of the checks against measurements that bear on such cells, r²SCAN+rVV10 passed 2 and missed 1, as the members' records say. It missed the check of changes with doping and alloying. A doped cell is one arrangement in one shape of cell, either of which can decide the sign of a change."}, {"for": ["Ti"], "about": "DFT in VASP at 0 K, in small ordered cells, from structures that the learned potential PET-MAD proposed. Each functional has its own relaxations. A ferroelectric cell's permittivity is that of one frozen domain. So a dopant or strain that makes it more polar can lower it here, and yet raise it at room temperature, by bringing the Curie point nearer. No such permittivity has a check against measurements. Of the checks against measurements that bear on such cells, r²SCAN+rVV10 passed 2 and missed 3, as the members' records say. It missed the check of changes with doping and alloying. A doped cell is one arrangement in one shape of cell, either of which can decide the sign of a change. Undoped SrTiO₃ is slightly ferroelectric here in r²SCAN+rVV10 and PBEsol, but not in the LDA, so a change that undoes this can raise its permittivity. The real crystal isn't polar even when cold, because of its ions' quantum motion, which is left out here."}], "members": [{"member": "Hf", "note": "As the cell repeats, its added Zn and Ta atoms form endless sheets of sites under 4 Å apart.", "r²SCAN+rVV10": 31.1, "PBEsol": 28.3, "LDA": 30.9}, {"member": "Ti", "note": "As the cell repeats, its added Ta and Zn atoms form endless rows of sites under 4 Å apart. By formal charges, its ions' shifts give a polarisation in µC/cm² of 8.4 in r²SCAN+rVV10, 10 in PBEsol and 6.7 in the LDA. Its own record lists a doubt.", "r²SCAN+rVV10": 7.0, "LDA": 8.3}, {"member": "Zr", "note": "As the cell repeats, its added Zn and Ta atoms form endless sheets of sites under 4 Å apart.", "r²SCAN+rVV10": 25.7, "PBEsol": 23.8, "LDA": 26.8}]}, {"quantity": "the permittivity between fields of ±1 MV/cm along the most polarisable axis", "methods_and_checks": [{"for": ["Hf", "Zr"], "about": "DFT in VASP at 0 K, in small ordered cells, from structures that the learned potential PET-MAD proposed. Each functional has its own relaxations. For such cells it has no check against measurements. A doped cell is one arrangement in one shape of cell, either of which can decide the sign of a change."}, {"for": ["Ti"], "about": "DFT in VASP at 0 K, in small ordered cells, from structures that the learned potential PET-MAD proposed. Each functional has its own relaxations. Of the checks against measurements that bear on such cells, r²SCAN+rVV10 passed none and missed 1, as the members' records say. A doped cell is one arrangement in one shape of cell, either of which can decide the sign of a change."}], "members": [{"member": "Hf", "note": "As the cell repeats, its added Zn and Ta atoms form endless sheets of sites under 4 Å apart.", "r²SCAN+rVV10": 32.9, "PBEsol": 36.4, "LDA": 33.7}, {"member": "Ti", "note": "As the cell repeats, its added Ta and Zn atoms form endless rows of sites under 4 Å apart. Its own record lists a doubt.", "LDA": 113.0}, {"member": "Zr", "note": "As the cell repeats, its added Zn and Ta atoms form endless sheets of sites under 4 Å apart.", "r²SCAN+rVV10": 39.9, "PBEsol": 43.9, "LDA": 38.9}]}, {"quantity": "the gap, in eV", "methods_and_checks": ["DFT in VASP at 0 K, in small ordered cells, from structures that the learned potential PET-MAD proposed. Each functional has its own relaxations, but for the hybrids and any G₀W₀, which are on the r²SCAN+rVV10 structures. Of the checks against measurements that bear on such cells, HSE06 passed 1 and missed none, as the members' records say. A doped cell is one arrangement in one shape of cell, either of which can decide the sign of a change."], "members": [{"member": "Hf", "note": "As the cell repeats, its added Zn and Ta atoms form endless sheets of sites under 4 Å apart.", "r²SCAN+rVV10": 3.18, "PBEsol": 2.74, "LDA": 2.61, "HSE06": 4.4, "dielectric-dependent hybrid": 4.87}, {"member": "Ti", "note": "As the cell repeats, its added Ta and Zn atoms form endless rows of sites under 4 Å apart. Its own record lists a doubt.", "r²SCAN+rVV10": 1.73, "PBEsol": 1.41, "LDA": 1.22, "HSE06": 3.0, "dielectric-dependent hybrid": 3.08}, {"member": "Zr", "note": "As the cell repeats, its added Zn and Ta atoms form endless sheets of sites under 4 Å apart.", "r²SCAN+rVV10": 3.01, "PBEsol": 2.55, "LDA": 2.45, "HSE06": 4.22, "dielectric-dependent hybrid": 4.62}], "agreement": {"margin": 0.02, "all methods": {"on_each_member's_sign": {"agree": 3, "disagree": 0}, "on_each_pair's_order": {"agree": 3, "disagree": 0}}, "PBEsol against r²SCAN+rVV10": {"on_each_member's_sign": {"agree": 3, "disagree": 0}, "on_each_pair's_order": {"agree": 3, "disagree": 0}, "mean_difference": -0.407, "mean_absolute_difference_as_percent_of_the_mean_size": 15.4, "mean_absolute_difference_in_changes_between_members_as_percent_of_their_mean_size": 9.7}, "LDA against r²SCAN+rVV10": {"on_each_member's_sign": {"agree": 3, "disagree": 0}, "on_each_pair's_order": {"agree": 3, "disagree": 0}, "mean_difference": -0.547, "mean_absolute_difference_as_percent_of_the_mean_size": 20.7, "mean_absolute_difference_in_changes_between_members_as_percent_of_their_mean_size": 4.1}, "HSE06 against r²SCAN+rVV10": {"on_each_member's_sign": {"agree": 3, "disagree": 0}, "on_each_pair's_order": {"agree": 3, "disagree": 0}, "mean_difference": 1.23, "mean_absolute_difference_as_percent_of_the_mean_size": 46.7, "mean_absolute_difference_in_changes_between_members_as_percent_of_their_mean_size": 4.1}, "dielectric-dependent hybrid against r²SCAN+rVV10": {"on_each_member's_sign": {"agree": 3, "disagree": 0}, "on_each_pair's_order": {"agree": 3, "disagree": 0}, "mean_difference": 1.55, "mean_absolute_difference_as_percent_of_the_mean_size": 58.7, "mean_absolute_difference_in_changes_between_members_as_percent_of_their_mean_size": 23.4}}}]}